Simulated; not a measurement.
{"formula": "PrN", "space_group": "Fm-3m", "property": "band gap", "method": {"name": "HSE06, without phonons or spin–orbit coupling", "program": "our DFT code", "known_error": "In our tests on six semiconductors with 4f electrons in the core, HSE06's gap was narrower than the measured one, mostly an edge of absorption, by 0.35 eV on average and by up to 0.6."}, "notes": ["Real 4f levels can lie within the gap, and absorb light below it.", "The remaining notes are on the crystal's structure and ground state.", "Pr is calculated as trivalent, with its 4f electrons held in the core, so their moment and levels are left out. Its PAW file is pslibrary's, regenerated with an added f projector that was set by agreement with VASP."], "structure": {"cell": {"a": 5.216}, "sites": [["Pr", "4a", 0, 0, 0], ["N", "4b", 0.5, 0.5, 0.5]], "relaxed_in": "r²SCAN", "starting_structure": "a measured one from the Crystallography Open Database"}, "values": {"band_gap_eV": 0.54, "gap_type": "indirect", "valence_top_at": "Γ", "conduction_bottom_at": "X", "least_direct_gap_eV": 0.63, "least_direct_gap_at": "X"}, "measured": ["Measured: smallest direct gap 1.03 eV (optical absorption edge)."], "ground_state": {"method": "r²SCAN", "program": "our DFT code", "energy_above_hull_meV_per_atom": 0, "band_gap_eV": 0.1, "magnetic_order_without_4f_moments": "none"}, "run_times": {"this_property": ["Our DFT code, HSE06 single point (2 atoms, 432 k-points): 5 s on 16 vCPUs (AMD EPYC).", "Our DFT code, HSE06 single point with band energies (2 atoms, 432 k-points, bands at 4 k-points): 29 s on 16 vCPUs (AMD EPYC).", "Together these used 9.1 vCPU-minutes."]}}